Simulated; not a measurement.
{"formula": "AgF", "space_group": "Fm-3m", "property": "the optical frequencies, with the atoms that move in each", "method": {"name": "lattice dynamics at Γ, starting from the crystal as relaxed in r²SCAN-L", "program": "VASP 6.6.1", "run_in": "r²SCAN-L", "as_run": ["VASP calculated the vibrations at Γ from displacements in r²SCAN-L, for the relaxed crystal."], "in_general": "The harmonic frequencies at the zone centre of the primitive cell are calculated in the ground state's own method and magnetic order, for a metal or an insulator. They leave out the longitudinal shift, anharmonicity and the rest of the zone, so they can't show that a crystal is stable. Against 15 or more crystals' measurements, r²SCAN's and HSE06's highest frequency was typically 2 or 3% off, more if soft. Our DFT code gives the force constants, or VASP the forces on displaced atoms, from which our own scripts take them. The scripts impose the crystal's symmetry and the acoustic sum rule, and find the modes."}, "notes": ["VASP calculated the vibrations at Γ from displacements in r²SCAN-L, for the relaxed crystal."], "structure": {"cell": {"a": 4.948}, "sites": [["Ag", "4a", 0, 0, 0], ["F", "4b", 0.5, 0.5, 0.5]], "relaxed_in": "r²SCAN-L", "starting_structure": "a measured one from the Crystallography Open Database"}, "values": {"lowest_optical_vibration_at_Γ_in_cm⁻¹": 184, "highest_vibration_at_Γ_without_the_longitudinal_shift_in_cm⁻¹": 184}, "notes_on_the_results": {"notes": ["Optical vibrations at Γ in cm⁻¹: 184 (×3). Its kinetic energy is 85% F and 15% Ag.", "Each element's frequency in cm⁻¹, if one of its atoms moved in every primitive cell, all in step, with the other atoms held, as a root mean square over sites and directions: Ag 71 and F 170. That leaves out the forces between an atom and its own copies, the nearest 3.5 Å away, so an atom that moved alone could be far faster. The root mean square of all the frequencies at Γ, with the three acoustic ones as zero, is 130 cm⁻¹."]}, "run_times": {"this_calculation": ["VASP, r²SCAN-L forces in one displaced cell for Γ phonons, 4 runs (2 atoms, 19×19×19 k-mesh): 48 to 73 s each on 16 vCPUs, summing to 3.9 min."]}}